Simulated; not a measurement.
{"formula": "I", "space_group": "Cmce", "property": "the electronic and static permittivities, Born charges and optical vibrations at Γ", "method": {"name": "the dielectric response, starting from the crystal as relaxed in BLYP", "program": "our DFT code", "run_in": "BLYP", "as_run": ["Our DFT code calculated the response to a field and the vibrations at Γ by perturbation theory in BLYP, for the relaxed crystal."], "by_quantity": ["birefringence: BLYP, of the electrons alone, at long wavelengths; in size", "refractive index: BLYP, of the electrons alone, at long wavelengths"], "in_general": "Perturbation theory gives the electronic permittivity and, except in most magnets, the Born charges. Where it can't take the ground state's functional, another stands in. Harmonic vibrations give the ions' part. Against measurements, r²SCAN's electronic permittivity was typically 5% off (HSE06's 2%), at worst 31% high or 66% low, and the top frequency 3%. Across 120 crystals, r²SCAN's static permittivity was typically 4% off below 20, and 21% above. Our DFT code gives the electrons' response and force constants. A repeat uses VASP. Our own scripts take slopes where runs give only forces or Berry phases, impose symmetry and sum rules, find the modes, and apply Gonze and Lee's formulas.", "caveats": ["In our tests r²SCAN's ε∞ was 7% above measurement in GaAs, but 29% in Cu₂O, whose band edge has d states."]}, "notes": ["Our DFT code calculated the response to a field and the vibrations at Γ by perturbation theory in BLYP, for the relaxed crystal."], "caution": "Some of these results are doubtful; see the notes after them.", "structure": {"cell": {"a": 16.907, "b": 4.985, "c": 10.01}, "sites": [["I", "8f", 0, 0.1476, 0.1211]], "relaxed_in": "BLYP", "starting_structure": "a measured one from the Crystallography Open Database"}, "values": {"electronic_permittivity": 4.52, "static_permittivity": null, "refractive_index": 2.126, "birefringence": 1.609, "lowest_optical_vibration_at_Γ_in_cm⁻¹": -37, "highest_vibration_at_Γ_without_the_longitudinal_shift_in_cm⁻¹": 156, "highest_vibration_at_Γ_with_the_longitudinal_shift_in_cm⁻¹": 156}, "notes_on_the_results": {"notes": ["Electronic permittivity ε∞, with the ions held: 1.44 along a, 4.24 along b and 7.89 along c, with a mean of 4.52. Well below the gap and above the vibrations, the mean gives a refractive index of 2.126, and the birefringence is 1.609. In BLYP, whose gaps are usually too narrow, the least direct gap is only 1.06 eV, so the index and the figures that follow from it may be too large. In our tests r²SCAN's ε∞ was 7% above measurement in GaAs, but 29% in Cu₂O, whose band edge has d states.", "Born charges in e, as means over directions: I 0.00 (principal values −1.88, 0.00 and +1.88).", "The static permittivity is too unsure to count as a result. A vibration at Γ is imaginary, at 37i cm⁻¹, so in BLYP the crystal would distort, unless zero-point motion or heat holds it. The ions' response holds only at a minimum. Moving the atoms along the vibration at 37i cm⁻¹ would lower the space group to Cmc2_1. From the electrons and the real vibrations alone, the static permittivity would be 1.44 along a, 6.61 along b and 7.89 along c, with a mean of 5.31.", "Optical vibrations at Γ, without the longitudinal shift, in cm⁻¹: 37i*, 22, 28, 50, 51*, 58, 67, 143, 156. Those marked * are infrared-active. With the field that a long polar wave brings, the polar vibrations reach 63 cm⁻¹ at most, so the highest frequency is still the 156 of one that isn't polar."], "on_the_method": {"caveats": ["In BLYP, whose gaps are usually too narrow, the least direct gap is only 1.06 eV, so the index and the figures that follow from it may be too large.", "The static permittivity is too unsure to count as a result. A vibration at Γ is imaginary, at 37i cm⁻¹, so in BLYP the crystal would distort, unless zero-point motion or heat holds it.", "Its layers, chains or molecules are all but unbound in this functional, so its volume probably depends on where the relaxation stopped."]}}, "run_times": {"this_calculation": ["Our DFT code, BLYP DFPT Γ-point phonons, permittivity and Born charges with their ground state (4 atoms, 60 k-points, 80-point k-mesh for the field's response in a reduced basis, cell with vacuum): 2.0 min on 16 vCPUs (AMD EPYC).", "Our DFT code, BLYP DFPT Γ-point phonons with their ground state (4 atoms, 240 k-points, cell with vacuum): 94 s on 16 vCPUs (AMD EPYC).", "Together these used 57 vCPU-minutes."]}}